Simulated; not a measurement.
{"formula": "Na3Tl(TeO3)2", "space_group": "P-3", "property": "band gap", "method": {"name": "HSE06, without phonons or spin–orbit coupling, but for the values that name the coupling", "program": "dft", "known_error": "In our tests on 150 semiconductors to which it gave 1 to 4 eV, HSE06 missed the measured gap by 0.3 eV on average, and was up to about 1 eV too narrow in ionic ones."}, "notes": ["HSE06's band edges were sought on its k-mesh, at points where the ground state's bands lie at or near their edges, and where its own levels pointed to a narrower gap. So a place that symmetry doesn't fix is usually taken from those bands, and is only rough.", "The change that spin–orbit coupling makes to the gap is from HSE06 made self-consistent with it.", "In our tests on 16 gaps under 4 eV, HSE06 with the coupling was 0.2 eV narrower than measured on average, and it can be 1 eV narrower in an ionic crystal.", "Coordinates of k are in the reciprocal axes of the conventional cell."], "values": {"band_gap_eV": 3.67, "gap_type": "indirect", "valence_top_at": "near k = (0.32, 0.32, 0.22)", "conduction_bottom_at": "L", "least_direct_gap_eV": 3.81, "least_direct_gap_at": "L", "band_gap_with_spin_orbit_eV": 3.59, "least_direct_gap_with_spin_orbit_eV": 3.73}, "structure": {"cell": {"a": 5.841, "c": 7.031}, "sites": [["Na", "1a", 0, 0, 0], ["Na", "2d", "1/3", "2/3", 0.1084], ["Tl", "1b", 0, 0, 0.5], ["Te", "2d", "1/3", "2/3", 0.674], ["O", "6g", 0.0674, 0.372, 0.798]], "relaxed_in": "r²SCAN", "starting_structure": "a calculated one, made by putting other elements into a structure from the Materials Project or the Crystallography Open Database and relaxing it with the learned potential PET-OMat"}, "ground_state": {"method": "r²SCAN", "program": "dft", "energy_above_hull_meV_per_atom": 54, "band_gap_eV": 2.99, "band_gap_with_spin_orbit_eV": 2.91, "magnetic_order": "none"}, "run_times": {"this_property": ["HSE06 single point with band energies, 2 runs (12 atoms): 12 s (18 k-points, bands at 2 k-points) and 29 s (4×4×4 k-mesh, bands at 1 k-point) on 16 vCPUs (Intel Xeon).", "HSE06+SOC single point with band energies (12 atoms, 18 k-points, bands at 2 k-points): 1.8 min on 16 vCPUs (Intel Xeon).", "Together these used 40 vCPU-minutes."]}}